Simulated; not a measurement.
{"series": "Guests put into the same voids of amorphous W₂C, in which only the guest changes", "guest": "Ga", "host": "amorphous W₂C", "what": "One extra Ga atom, put in turn into each cell's roomiest void and the roomiest that lies 4.5 Å or more from that, and the lowest way that was found out of the place in which it comes to rest. That can be the site of a host atom, which it has pushed away. These are single hops, often uphill or with neighbours moving too, and not a path across the film.", "method": "Plane-wave PAW DFT in our DFT code, in neutral cells at the host's own lattice, with a Gaussian smearing of 0.1 eV and no vibrational terms. r²SCAN relaxed the atoms to about 0.025 eV/Å, and ran climbing-image elastic bands to 0.06, at the one k-point (¼, ¼, ¼) and without the program's default test that a top has only one unstable direction. Its energies are single points with a search for lower electronic states, on a shifted 2×2×2 mesh, with a smooth cutoff centred on 510 eV, and are extrapolated to no smearing. PBEsol and RPBE have the same structures, scaled to the host's volume in that functional, with no relaxation or search of their own, so a very low barrier can come out negative. They start from r²SCAN's state, or for a foreign guest from V to Ni afresh, with a moment on it.", "search": "The learned potential PET-MAD-S 1.6 let the guest fall, up to six times, to any lower state that it found within 2 Å or behind a barrier under 0.3 eV. It then pulled it in up to 16 directions until it rested in a well 2 Å or more away, and relaxed up to six of those paths. r²SCAN ran up to four of the lowest. From r²SCAN's start, another learned potential then made bands to up to 32 points around the guest, and r²SCAN ran up to three of the lowest. Where r²SCAN met a lower start, both searches proposed again from there, for up to six rounds in all. r²SCAN's lowest band from the last start that moves the guest 1.8 Å or more is given, with any that ends in a well preferred. In 2 of the voids a like guest's result pointed to a much lower path or site, so its path, or its whole structure with this guest in its place, was tried too, with more rounds from any lower start. ", "definitions": "The solution energy is the cell's with the guest, less the host's and that of an atom of the guest's element. Where the host relaxed to a lower state once the guest was taken out, that state is the reference (host_settled_by_eV). The barrier is the path's top over its start, and the top over the element is the sum of those two. Any settling of the glass along the path counts in its top and end. Where the guest's resting place includes the chief moves of a still lower state, which the same cell reached once a guest was taken out in another run, that one is the reference (host_settled_in_another_run_by_eV). An element's reference is its crystal, relaxed in each functional: orthorhombic (α) Ga. A rate is (kT/h) exp(−barrier/kT), with that prefactor assumed, for a guest that is already at the start. It ignores the hop back, and so is no rate of diffusion. Neighbours lie within 0.45 Å of the sum of the two covalent radii. Charges and volumes are Bader's, and are null where the program warned of unstable basins at or beside the guest, and for Be, whose charges proved erratic. Moments are Hirshfeld's, and in a host that is otherwise no magnet a small one on the cell alone may be an artefact. atoms_near lists those within 3.6 Å of the guest, by their x, y and z from it in Å. band is at the one k-point, and gives each image's distance of the guest from its start in Å, and its energy in eV. Of the other bands, an unfinished one was usually stopped as too high, so its top is no saddle, and one to no well ends under 0.05 eV below its top. band's_warnings are the program's own codes. estimated_change_at_a_relaxed_volume_eV comes from the pressures and the bulk modulus, and isn't included in any value.", "lab_check": "This missed its check. It rests on three loose measurements of Cu's activation energy, with a mark of 25% on average. The last probably includes the energy of solution, and our mean top over the element is 58% under it. We found no value that we could use for amorphous Ta–N, Ta–Si–N, Ti–Si–N, W–N or a carbide. In 32 scored cases in metallic glasses the same barrier was on average 53% off, and too low in all. So these single hops' barriers and rates shouldn't be taken for those of long-range diffusion. No solution energy was checked.", "known_errors": "Sites differ, so in nitrides and carbides a case's mean solution energy has a standard error of about 0.24 eV (34% of its typical size), and its mean barrier one of 0.23 eV (18%). In other hosts those are 0.16 eV (26%) and 0.18 eV (16%). A missed path leaves a barrier too high, and a missed site leaves a solution energy too high and usually its barrier too low. A settling of the glass that no run exposed counts as binding, and leaves a solution energy too low. The later rounds of the search lowered the first round's top by over 0.1 eV in 161 of 791 voids. In 5% of hops the motion across the top is chiefly the host's, so the barrier of the guest's own step may differ. In 15 cases, a search twice as hard from another seed moved 90 solution energies by a mean of 0.24 eV (31% of their mean size): 22 down and 14 up by over 0.1 eV, and at worst by 2.0. It moved 88 barriers by a mean of 0.29 eV (22% of their mean size): 22 down and 24 up by over 0.1 eV, and at worst by 2.5. It moved those 15 cases' mean barriers by a mean of 0.16 eV (12% of their mean size). Going from the one k-point to the mesh moved 1309 barriers of voids and vacancies by a mean of 0.05 eV (5% of their mean size), and a 3×3×3 mesh then moved 16 voids' barriers by a mean of 0.02 eV (1% of their mean size). VASP's r²SCAN, on the same structures, differed from 23 barriers by a mean of 0.005 eV (0.5% of their mean size). The test of a top's order left 13 voids' barriers unchanged, 12 of them in metallic glasses. Three more, in trial cells of nitrides, gave no comparison, as the repeat found a lower start. No larger cell was tried.", "the_host": {"cells": "3 periodic cells with no surface, chosen from four or five for a low energy and no strong Bragg peak, though so small a cell can be partly ordered or demixed. Learned potentials quenched them from the melt (NEP89, under 1 GPa, at about 200 and 800 K/ps). The learned PET-MAD-S 1.6 annealed each briefly and kept whichever of 510 or more local disturbances, swaps of unlike atoms among them, lowered it, and r²SCAN relaxed it to about zero stress. Such a glass can still settle further, and a deposited film can be more porous, less pure or crystalline.", "atoms_in_a_cell": {"C": 36, "W": 72}, "in_r²SCAN_without_spin": {"density_g_cm3": 16.52, "one_cell's_rough_bulk_modulus_GPa": 310, "states_at_the_Fermi_level_per_eV_and_atom": 0.44, "mean_Bader_charges_e": {"C": -1.6, "W": 0.8}}}, "over_the_voids": {"solution_energy_eV": {"count": 6, "mean": {"r²SCAN": 1.02, "PBEsol": 0.82, "RPBE": 1.13}, "r²SCAN's_range": [0.31, 1.85], "r²SCAN's_standard_error": 0.24, "methods'_agreement_beyond_0.05_eV": {"on_each_member's_sign": {"agree": 6, "disagree": 0}, "on_each_pair's_order": {"agree": 15, "disagree": 0}}}, "barrier_eV": {"count": 6, "mean": {"r²SCAN": 2.29, "PBEsol": 2.38, "RPBE": 2.12}, "r²SCAN's_range": [1.69], "r²SCAN's_standard_error": 0.17, "methods'_agreement_beyond_0.05_eV": {"on_each_member's_sign": {"agree": 6, "disagree": 0}, "on_each_pair's_order": {"agree": 11, "disagree": 3, "too_close_to_tell": 1}}}, "top_over_the_element_eV": {"count": 6, "mean": {"r²SCAN": 3.31, "PBEsol": 3.2, "RPBE": 3.26}, "r²SCAN's_range": [2.62, 4.11], "r²SCAN's_standard_error": 0.25, "methods'_agreement_beyond_0.05_eV": {"on_each_member's_sign": {"agree": 6, "disagree": 0}, "on_each_pair's_order": {"agree": 12, "disagree": 1, "too_close_to_tell": 2}}}}, "voids": [{"cell": 1, "barrier_eV": {"r²SCAN": 2.26, "PBEsol": 2.47, "RPBE": 2.07}, "end_over_start_eV": {"r²SCAN": 1.46, "PBEsol": 1.69, "RPBE": 1.32}, "log10_of_the_hop's_rate_per_s": {"100 °C": {"r²SCAN": -17.6, "PBEsol": -20.4, "RPBE": -15.1, "spread": 5.3}, "400 °C": {"r²SCAN": -3.7, "PBEsol": -5.3, "RPBE": -2.4, "spread": 2.9}}, "host_settled_in_another_run_by_eV": {"r²SCAN": 0.73}, "in_r²SCAN": {"start's_distance_from_the_void_Å": 0.8, "at_the_start": {"neighbours": {"W": {"count": 9, "shortest_Å": 2.41, "mean_Å": 2.66}}, "charge_e": -0.25, "volume_Å³": 12.5, "moment_μB": 0.0}, "host_atoms_displaced_over_1_Å_at_the_start": {"C": 2}, "rise_in_the_cell's_pressure_on_insertion_GPa": 1.93, "estimated_change_at_a_relaxed_volume_eV": {"solution_energy": -0.06, "barrier": -0.2}, "at_the_top": {"neighbours": {"W": {"count": 7, "shortest_Å": 2.39, "mean_Å": 2.68}}, "charge_e": -0.37, "volume_Å³": 14.7, "moment_μB": 0.0}, "moving_most_across_the_top": "the guest", "at_the_end": {"neighbours": {"W": {"count": 8, "shortest_Å": 2.39, "mean_Å": 2.66}}, "charge_e": -0.51, "volume_Å³": 14.6, "moment_μB": 0.0}, "jump_Å": 2.65, "neighbours_left_behind": 5, "other_atoms_that_moved_over_1_Å": ["C 2.7"], "band": [[0.0, 0.0], [0.1, 0.38], [0.1, 0.86], [0.1, 0.48], [0.2, 0.34], [0.3, 0.39], [0.5, 0.83], [1.0, 1.56], [1.7, 2.17], [2.3, 1.66], [2.6, 1.45]], "other_bands'_tops_eV": ["2.45", "2.55", "3.29", "1.66 (to no well)", "2.50 (to no well)", "2.86 (unfinished)", "2.91 (unfinished)"], "moved_with_spin": false, "rise_in_the_cell's_pressure_from_start_to_top_GPa": 2.25}}, {"cell": 1, "took_the_site_of_a_host_atom": "W", "solution_energy_eV": {"r²SCAN": 1.06, "PBEsol": 1.0, "RPBE": 1.13}, "barrier_eV": {"PBEsol": 3.01, "RPBE": 2.92}, "top_over_the_element_eV": {"PBEsol": 4.01, "RPBE": 4.05}, "end_over_start_eV": {"PBEsol": 0.63, "RPBE": 0.66}, "log10_of_the_hop's_rate_per_s": {"100 °C": {"r²SCAN": -26.9, "PBEsol": -27.8, "RPBE": -26.6, "spread": 1.2}, "400 °C": {"r²SCAN": -8.9, "PBEsol": -9.4, "RPBE": -8.7, "spread": 0.7}}, "host_settled_in_another_run_by_eV": {"r²SCAN": 0.63}, "in_r²SCAN": {"start's_distance_from_the_void_Å": 1.8, "at_the_start": {"neighbours": {"C": {"count": 1, "shortest_Å": 2.05, "mean_Å": 2.05}, "W": {"count": 8, "shortest_Å": 2.54, "mean_Å": 2.85}}, "charge_e": 0.23, "volume_Å³": 13.6, "moment_μB": 0.0, "atoms_near": "C -0.47 1.01 1.72; W -1.64 -1.90 -0.37; W 2.18 1.02 -1.09; W 1.23 2.10 1.18; W -1.84 0.39 -2.04; W 1.24 -2.05 -1.43; C -0.68 -1.39 -2.39; W -1.87 -0.36 2.36; W 0.04 2.44 -1.84; C 1.79 -1.40 2.08; W 1.07 0.25 3.09; W 0.60 0.08 -3.25; W -1.42 3.02 0.57; W 0.02 -2.57 2.29; C -2.05 2.44 -1.35; C 2.52 -0.65 -2.32; C -3.34 -0.74 -1.06"}, "host_atoms_displaced_over_1_Å_at_the_start": {"W": 1}, "rise_in_the_cell's_pressure_on_insertion_GPa": 3.32, "estimated_change_at_a_relaxed_volume_eV": {"solution_energy": -0.13, "barrier": -0.07}, "at_the_top": {"neighbours": {"W": {"count": 8, "shortest_Å": 2.49, "mean_Å": 2.65}}, "charge_e": -0.25, "volume_Å³": 14.0, "moment_μB": 0.0}, "moving_most_across_the_top": "W, 2.5 Å from the guest", "at_the_end": {"neighbours": {"W": {"count": 8, "shortest_Å": 2.57, "mean_Å": 2.74}}, "charge_e": 0.0, "volume_Å³": 13.8, "moment_μB": 0.0}, "jump_Å": 2.12, "neighbours_left_behind": 5, "other_atoms_that_moved_over_1_Å": ["W 2.9"], "band": [[0.0, 0.0], [0.0, 0.41], [0.0, 0.57], [0.1, 0.83], [0.5, 1.43], [1.3, 2.49], [1.9, 2.66], [2.0, 3.18], [2.2, 2.99], [2.1, 1.4], [2.1, 0.6]], "other_bands'_tops_eV": ["5.53", "4.80 (unfinished)", "6.23 (unfinished)"], "moved_with_spin": false, "rise_in_the_cell's_pressure_from_start_to_top_GPa": 0.73}}, {"cell": 2, "solution_energy_eV": {"r²SCAN": 0.8, "PBEsol": 0.69, "RPBE": 1.04}, "barrier_eV": {"r²SCAN": 2.41, "PBEsol": 2.29, "RPBE": 2.12}, "top_over_the_element_eV": {"r²SCAN": 3.2, "PBEsol": 2.98, "RPBE": 3.16}, "end_over_start_eV": {"r²SCAN": 2.21, "PBEsol": 2.02, "RPBE": 1.92}, "log10_of_the_hop's_rate_per_s": {"100 °C": {"r²SCAN": -19.6, "PBEsol": -18.1, "RPBE": -15.7, "spread": 3.9}, "400 °C": {"r²SCAN": -4.9, "PBEsol": -4.0, "RPBE": -2.7, "spread": 2.2}}, "in_r²SCAN": {"start's_distance_from_the_void_Å": 1.4, "at_the_start": {"neighbours": {"C": {"count": 2, "shortest_Å": 2.05, "mean_Å": 2.17}, "W": {"count": 8, "shortest_Å": 2.46, "mean_Å": 2.75}}, "charge_e": 0.36, "volume_Å³": 11.6, "moment_μB": 0.0, "atoms_near": "C -0.83 -0.68 1.75; C -0.22 1.13 -1.98; W 2.17 -1.08 -0.39; W -2.54 0.16 0.67; W -0.80 2.52 -0.21; W -1.28 -1.08 -2.09; W -0.57 1.32 2.33; W 1.64 1.87 -1.18; C 0.72 -2.00 -1.77; C 2.44 -0.23 1.49; W 1.02 -1.57 2.22; W 1.16 -0.33 -2.97; W -1.58 -2.63 1.50; C -3.21 -0.37 -1.26; W -2.41 1.47 -2.12; W 1.63 2.82 1.37"}, "host_atoms_displaced_over_1_Å_at_the_start": {"C": 4}, "rise_in_the_cell's_pressure_on_insertion_GPa": 2.16, "estimated_change_at_a_relaxed_volume_eV": {"solution_energy": -0.06, "barrier": -0.11}, "at_the_top": {"neighbours": {"C": {"count": 2, "shortest_Å": 2.02, "mean_Å": 2.22}, "W": {"count": 7, "shortest_Å": 2.55, "mean_Å": 2.71}}, "charge_e": 0.31, "volume_Å³": 12.5, "moment_μB": 0.0}, "moving_most_across_the_top": "C, 5.5 Å from the guest", "at_the_end": {"neighbours": {"C": {"count": 2, "shortest_Å": 2.05, "mean_Å": 2.13}, "W": {"count": 7, "shortest_Å": 2.53, "mean_Å": 2.72}}, "charge_e": 0.34, "volume_Å³": 12.2, "moment_μB": 0.0}, "jump_Å": 2.06, "neighbours_left_behind": 5, "other_atoms_that_moved_over_1_Å": ["W 1.9", "C 1.0"], "band": [[0.0, 0.0], [0.1, 0.89], [0.5, 0.77], [0.6, 1.16], [1.6, 1.55], [2.0, 2.36], [2.1, 2.11]], "other_bands'_tops_eV": ["2.36", "2.50", "2.66 (unfinished)", "3.58 (unfinished)"], "moved_with_spin": false, "rise_in_the_cell's_pressure_from_start_to_top_GPa": 1.41}}, {"cell": 2, "solution_energy_eV": {"r²SCAN": 0.31, "PBEsol": 0.13, "RPBE": 0.47}, "barrier_eV": {"r²SCAN": 2.3, "PBEsol": 2.59, "RPBE": 2.12}, "top_over_the_element_eV": {"r²SCAN": 2.62, "PBEsol": 2.72, "RPBE": 2.59}, "end_over_start_eV": {"r²SCAN": 0.95, "PBEsol": 1.13, "RPBE": 0.71}, "log10_of_the_hop's_rate_per_s": {"100 °C": {"r²SCAN": -18.2, "PBEsol": -22.1, "RPBE": -15.8, "spread": 6.3}, "400 °C": {"r²SCAN": -4.1, "PBEsol": -6.2, "RPBE": -2.7, "spread": 3.5}}, "in_r²SCAN": {"start's_distance_from_the_void_Å": 0.7, "at_the_start": {"neighbours": {"C": {"count": 2, "shortest_Å": 2.14, "mean_Å": 2.27}, "W": {"count": 8, "shortest_Å": 2.53, "mean_Å": 2.69}}, "charge_e": 0.15, "volume_Å³": 11.9, "moment_μB": 0.0}, "host_atoms_displaced_over_1_Å_at_the_start": {"C": 2}, "rise_in_the_cell's_pressure_on_insertion_GPa": 2.16, "estimated_change_at_a_relaxed_volume_eV": {"solution_energy": -0.06, "barrier": -0.23}, "at_the_top": {"neighbours": {"C": {"count": 1, "shortest_Å": 2.13, "mean_Å": 2.13}, "W": {"count": 9, "shortest_Å": 2.43, "mean_Å": 2.75}}, "charge_e": 0.04, "volume_Å³": 12.6, "moment_μB": 0.0, "atoms_near": "C -0.13 2.11 -0.27; W -0.19 -2.29 -0.80; W -1.68 -0.66 1.68; W 1.84 1.63 -0.19; W -0.88 0.32 -2.45; W 1.70 -0.52 -2.05; W -0.17 1.97 1.88; C 0.08 0.04 2.82; W -2.86 -0.39 -0.89; W 2.10 0.32 2.14; W -2.09 2.47 -0.13; C -2.20 1.50 1.86; C -0.17 -1.54 -2.91; C 1.98 -2.63 -1.21; W 3.35 -1.27 -0.05"}, "moving_most_across_the_top": "the guest", "at_the_end": {"neighbours": {"W": {"count": 8, "shortest_Å": 2.45, "mean_Å": 2.75}}, "charge_e": 0.17, "volume_Å³": 12.8, "moment_μB": 0.0}, "jump_Å": 4.16, "neighbours_left_behind": 9, "other_atoms_that_moved_over_1_Å": ["C 2.1", "W 1.6", "C 1.0"], "band": [[0.0, 0.0], [0.1, 0.14], [0.3, 1.31], [0.3, 1.03], [0.9, 1.18], [1.4, 1.01], [1.8, 1.17], [2.1, 2.11], [2.7, 2.44], [3.5, 1.55], [4.2, 1.01]], "other_bands'_tops_eV": ["2.68", "2.99", "3.69", "3.39 (unfinished)", "3.71 (unfinished)", "3.72 (unfinished)"], "moved_with_spin": false, "rise_in_the_cell's_pressure_from_start_to_top_GPa": 2.53}}, {"cell": 3, "doubts": ["Some of these results are doubtful; see the notes after them."], "barrier_eV": {"PBEsol": 2.35, "RPBE": 2.02}, "end_over_start_eV": {"PBEsol": 1.0, "RPBE": 0.9}, "log10_of_the_hop's_rate_per_s": {"100 °C": {"r²SCAN": -16.3, "PBEsol": -18.8, "RPBE": -14.4, "spread": 4.4}, "400 °C": {"r²SCAN": -3.0, "PBEsol": -4.4, "RPBE": -2.0, "spread": 2.4}}, "in_r²SCAN": {"start's_distance_from_the_void_Å": 0.7, "at_the_start": {"neighbours": {"C": {"count": 1, "shortest_Å": 2.12, "mean_Å": 2.12}, "W": {"count": 9, "shortest_Å": 2.52, "mean_Å": 2.78}}, "charge_e": 0.14, "volume_Å³": 12.6, "moment_μB": 0.0, "atoms_near": "C 0.39 0.03 -2.08; W 2.04 -1.38 0.55; W -0.42 -1.51 2.07; W -0.38 2.21 1.34; W -2.42 0.11 1.12; W 2.22 1.66 0.44; C -2.12 1.84 0.10; W -1.73 0.48 -2.19; W 0.70 2.09 -1.86; W -0.02 -2.07 -2.05; W 2.48 -0.39 -1.92; C -2.01 -1.80 -1.84; W 1.44 -0.06 3.02; W -1.97 -2.76 0.08; C 1.55 1.90 2.57"}, "host_atoms_displaced_over_1_Å_at_the_start": {"C": 1}, "rise_in_the_cell's_pressure_on_insertion_GPa": 2.17, "estimated_change_at_a_relaxed_volume_eV": {"solution_energy": -0.06, "barrier": -0.13}, "at_the_top": {"neighbours": {"C": {"count": 1, "shortest_Å": 2.1, "mean_Å": 2.1}, "W": {"count": 9, "shortest_Å": 2.52, "mean_Å": 2.8}}, "charge_e": 0.2, "volume_Å³": 12.8, "moment_μB": 0.0}, "moving_most_across_the_top": "C, 3.2 Å from the guest", "at_the_end": {"neighbours": {"W": {"count": 8, "shortest_Å": 2.39, "mean_Å": 2.64}}, "charge_e": -0.34, "volume_Å³": 13.6, "moment_μB": 0.0}, "jump_Å": 3.09, "neighbours_left_behind": 7, "other_atoms_that_moved_over_1_Å": ["C 2.9"], "band": [[0.0, 0.0], [0.1, 0.21], [0.1, 2.18], [0.0, 0.98], [0.0, 1.02], [0.0, 1.04], [0.2, 0.01], [0.5, 1.01], [1.7, 1.93], [2.8, 1.34], [3.1, 0.96]], "band's_warnings": ["neb_end_point"], "other_bands'_tops_eV": ["3.44 (to no well)", "2.93 (unfinished)", "3.20 (unfinished)", "3.27 (unfinished)"], "proposed_paths_that_gave_no_band": 1, "moved_with_spin": false, "rise_in_the_cell's_pressure_from_start_to_top_GPa": 1.6}, "notes_on_the_results": {"doubts": ["The motion across the top is chiefly that of other atoms, so the barrier of the hopping atom's own step may differ."]}}, {"cell": 3, "solution_energy_eV": {"r²SCAN": 1.51, "PBEsol": 1.32, "RPBE": 1.61}, "barrier_eV": {"r²SCAN": 1.69, "PBEsol": 1.55, "RPBE": 1.48}, "top_over_the_element_eV": {"r²SCAN": 3.2, "PBEsol": 2.87, "RPBE": 3.09}, "end_over_start_eV": {"r²SCAN": -0.24, "PBEsol": -0.19, "RPBE": -0.43}, "log10_of_the_hop's_rate_per_s": {"100 °C": {"r²SCAN": -9.9, "PBEsol": -8.1, "RPBE": -7.1, "spread": 2.8}, "400 °C": {"r²SCAN": 0.5, "PBEsol": 1.5, "RPBE": 2.1, "spread": 1.6}}, "in_r²SCAN": {"start's_distance_from_the_void_Å": 0.2, "at_the_start": {"neighbours": {"W": {"count": 8, "shortest_Å": 2.41, "mean_Å": 2.55}}, "charge_e": -0.24, "volume_Å³": 11.8, "moment_μB": 0.0}, "host_atoms_displaced_over_1_Å_at_the_start": {}, "rise_in_the_cell's_pressure_on_insertion_GPa": 2.72, "estimated_change_at_a_relaxed_volume_eV": {"solution_energy": -0.1, "barrier": -0.03}, "at_the_top": {"neighbours": {"C": {"count": 2, "shortest_Å": 2.07, "mean_Å": 2.24}, "W": {"count": 8, "shortest_Å": 2.44, "mean_Å": 2.73}}, "charge_e": 0.3, "volume_Å³": 11.8, "moment_μB": 0.0}, "moving_most_across_the_top": "W, 2.7 Å from the guest", "at_the_end": {"neighbours": {"C": {"count": 1, "shortest_Å": 2.27, "mean_Å": 2.27}, "W": {"count": 10, "shortest_Å": 2.65, "mean_Å": 2.93}}, "charge_e": 0.44, "volume_Å³": 12.7, "moment_μB": 0.0}, "jump_Å": 2.41, "neighbours_left_behind": 5, "other_atoms_that_moved_over_1_Å": ["W 2.8"], "band": [[0.0, 0.0], [0.2, 0.2], [0.4, 0.79], [0.5, 1.29], [0.6, 1.43], [1.0, 1.55], [1.4, 1.05], [1.7, 0.18], [2.3, -0.26], [2.4, -0.27], [2.4, -0.39]], "other_bands'_tops_eV": ["2.08", "2.06 (unfinished)", "2.08 (unfinished)", "2.13 (unfinished)"], "proposed_paths_that_gave_no_band": 1, "moved_with_spin": false, "rise_in_the_cell's_pressure_from_start_to_top_GPa": 0.39}}], "run_times": ["a search for paths on the learned potential PET-MAD-S 1.6 (109 atoms): 3,143 s on 16 vCPUs (Intel Xeon).", "r²SCAN relaxations and elastic bands in our DFT code, for a guest in a void, 21 runs (109 atoms): 30 to 124 s each on one H100.", "searches for saddles and their ends with a learned potential, and not DFT, 8 runs (109 atoms): 16 to 179 s each on one shared H100.", "searches for lower electronic states, and single points in r²SCAN, PBEsol and RPBE, in our DFT code, 6 runs (109 atoms): 73 to 92 s each on one H100.", "a search for paths on the learned potential PET-MAD-S 1.6, 4 runs (109 atoms): 1,368 to 2,304 s each on 4 vCPUs (AMD EPYC, Intel Xeon).", "r²SCAN relaxation of an element's crystal in our DFT code (4 atoms): 23 s on 8 vCPUs (AMD EPYC).", "PBEsol relaxation of an element's crystal in our DFT code (4 atoms): 18 s on 8 vCPUs (AMD EPYC).", "RPBE relaxation of an element's crystal in our DFT code (4 atoms): 18 s on 8 vCPUs (AMD EPYC).", "searches for lower electronic states, and single points in r²SCAN, PBEsol and RPBE, in our DFT code, 3 runs (108 atoms): 27 to 38 s each on one H200."]}